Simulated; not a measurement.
{"formula": "SrSi(BO3)2", "space_group": "R-3", "property": "lattice thermal conductivity", "of": {"temperature_K": 300}, "method": {"name": "the phonons' Boltzmann equation with three-phonon, four-phonon and isotope scattering, and wave-like tunnelling between branches, on forces from r²SCAN", "program": "The DFT code, phono3py 4.13 and FourPhonon 1.3, with our own scripts for the force constants", "known_error": "In our test of r²SCAN near 300 K on 44 crystals that are bonded in three dimensions, it lay typically 13% above single crystals' measured values and 50% above polycrystals', and one in ten was off by a factor of 2."}, "notes": ["The conductivity is a mean over directions, for the perfect lattice as it is at 0 K, whether or not that survives to this temperature.", "The force constants were fitted to the forces in 142 randomly displaced supercells, with Born charges found by perturbation theory with r²SCAN.", "The strongest bonds set the cubic forces' share, which says little of a loosely held atom.", "The carriers' medians are weighted by the heat that each mode carries, and that of the free path needn't be the product of the other two. These medians follow whichever modes still carry the heat, so more scattering can raise them.", "The carriers' speed along a direction is only its part that way, and the figures that name no direction are of the mean.", "Branches are counted from the lowest at each wavevector.", "The phonons' mesh has 1,089 wavevectors, and a listed mode's share of the heat is that of all its equivalent wavevectors together. The modes nearest Γ also stand for the longer waves that the mesh misses, so their shares, and those of the lowest frequencies, depend on the mesh.", "Tunnelling between branches is in the conductivity, and is left out of the shares of the heat and of the medians.", "The crystal is taken as perfectly ordered, and any mixing of its elements on one kind of site, as in a solid solution, would usually lower the conductivity, and greatly if their masses differ widely.", "Wavevectors q are in the reciprocal axes of the conventional cell.", "The remaining notes are on the crystal's structure and ground state.", "The gap in r²SCAN is typically 20 to 30% too narrow, by our tests."], "values": {"conductivity_W_per_m_K": 11, "conductivity_by_axis_W_per_m_K": {"a": 14, "b": 14, "c": 6.5}, "isotopically_pure_conductivity_W_per_m_K": 12, "conductivity_in_100_nm_grains_W_per_m_K": 7.6, "conductivity_by_axis_within_one_100_nm_grain_W_per_m_K": {"a": 9.7, "b": 9.7, "c": 3.4}, "frequency_below_which_heat_is_carried_in_100_nm_grains_cm-1": {"50%": 148, "90%": 421}, "percent_of_heat_by_the_lowest_three_branches_in_100_nm_grains": 47, "lattice_thermal_diffusivity_mm2_per_s": 4.8, "isochoric_heat_capacity_MJ_per_m3_K": 2.39, "heat_carriers": {"median_free_path_nm": 32, "median_speed_km_per_s": 4.1, "median_lifetime_ps": 8.8, "percent_of_heat_capacity_that_carries_half_the_heat": 1.2}, "heat_carriers_along_the_best_direction": {"median_speed_km_per_s": 3.2, "median_lifetime_ps": 6.0, "percent_of_heat_capacity_that_carries_half_the_heat": 1.3}, "heat_carriers_along_the_worst_direction": {"median_speed_km_per_s": 3.1, "median_lifetime_ps": 19, "percent_of_heat_capacity_that_carries_half_the_heat": 0.19}, "frequency_below_which_heat_is_carried_cm-1": {"50%": 82, "90%": 383}, "percent_of_heat_by_frequency_cm-1": {"0 to 50": 21, "50 to 100": 36, "100 to 150": 9, "150 to 200": 8, "200 to 250": 6, "250 to 300": 5, "300 to 350": 2, "350 to 400": 4, "400 to 450": 3, "450 to 500": 1, "over 500": 5}, "percent_of_heat_by_branch": {"1": 20, "2": 22, "3": 21, "4": 4, "5": 8, "6": 4, "7 to 30": 21}, "modes_that_carry_the_most_heat": [{"branch": 3, "at": "q = (1/11, 0, 0)", "equivalent_wavevectors": 6, "frequency_cm-1": 71, "speed_km_per_s": 8.9, "lifetime_ps": 21, "percent_of_heat": 6.0}, {"branch": 2, "at": "q = (1/11, 0, 0)", "equivalent_wavevectors": 6, "frequency_cm-1": 45, "speed_km_per_s": 5.8, "lifetime_ps": 35, "percent_of_heat": 4.3}, {"branch": 3, "at": "q = (0, 0, 1/3)", "equivalent_wavevectors": 2, "frequency_cm-1": 42, "speed_km_per_s": 6.0, "lifetime_ps": 90, "percent_of_heat": 4.0}, {"branch": 2, "at": "q = (1/11, 0, 1/3)", "equivalent_wavevectors": 6, "frequency_cm-1": 43, "speed_km_per_s": 5.4, "lifetime_ps": 39, "percent_of_heat": 3.6}, {"branch": 3, "at": "q = (0, 1/11, 1/3)", "equivalent_wavevectors": 6, "frequency_cm-1": 76, "speed_km_per_s": 7.9, "lifetime_ps": 16, "percent_of_heat": 3.1}, {"branch": 2, "at": "q = (0, 1/11, 1/3)", "equivalent_wavevectors": 6, "frequency_cm-1": 51, "speed_km_per_s": 6.3, "lifetime_ps": 23, "percent_of_heat": 2.9}, {"branch": 3, "at": "q = (1/11, 0, 1/3)", "equivalent_wavevectors": 6, "frequency_cm-1": 82, "speed_km_per_s": 8.1, "lifetime_ps": 14, "percent_of_heat": 2.9}, {"branch": 1, "at": "q = (1/11, 0, 1/3)", "equivalent_wavevectors": 6, "frequency_cm-1": 39, "speed_km_per_s": 4.1, "lifetime_ps": 52, "percent_of_heat": 2.9}], "heat_capacity_weighted_anharmonic_linewidth_percent_of_frequency": 1.3, "cubic_forces_at_classical_thermal_displacements_percent_of_harmonic": 12, "four_phonon_percent_of_heat_carrying_phonons_scattering": 5, "tunnelling_percent_of_conductivity": 3}, "structure": {"cell": {"a": 4.688, "c": 16.048}, "sites": [["Sr", "3a", 0, 0, 0], ["Si", "3b", 0, 0, 0.5], ["B", "6c", 0, 0, 0.2268], ["O", "18f", 0.01, 0.4205, 0.8984]], "relaxed_in": "r²SCAN", "starting_structure": "a calculated one from the Open Quantum Materials Database"}, "ground_state": {"method": "r²SCAN", "program": "dft", "energy_above_hull_meV_per_atom": 85, "magnetic_order": "none"}, "notes_on_the_results": {"notes": ["The conductivity would be 6% higher without four-phonon scattering, and 1% lower in the relaxation-time approximation.", "Our own correction for the longest sound waves, which phono3py's mesh samples poorly, gives 13% of the conductivity.", "The grains' walls are taken to scatter every phonon. The conductivity in grains includes 0.32 W/(m K) of tunnelling, which was calculated again with the walls' scattering added to the modes' widths. The values by axis within one grain include tunnelling.", "By the fitted force constants, the lowest optical mode at Γ is 140 cm⁻¹, moving the atoms mostly perpendicular to c, with 61% of its kinetic energy on Sr and 28% on O; and the lowest mode of the waves that double the cell, at q = (0, 0, 3/2), is 95 cm⁻¹, moving the atoms mostly perpendicular to c, with 66% of its kinetic energy on O, 19% on Si and 14% on B. A mode can be low because its atoms are heavy, so these shares needn't show which atom is held most loosely.", "A separate calculation of its harmonic spectrum, by frozen waves, found no imaginary mode at its own wavevectors."]}, "run_times": {"this_property": ["Drawing of randomly displaced supercells: 1 s on 4 vCPUs (AMD EPYC).", "r²SCAN single point, 140 runs: from 4 s (30 atoms, 6 k-points) to 25 s (50 atoms, 2×2×2 k-mesh) on 4 vCPUs, summing to 24 min.", "r²SCAN single point, 6 runs (50 atoms, 12 k-points): 6 to 31 s each on 16 vCPUs (Intel Xeon), summing to 72 s.", "r²SCAN DFPT permittivity and Born charges with their ground state (10 atoms, 100 k-points, further k-points of its own for the field's response): 6 s on 16 vCPUs (Intel Xeon).", "phono3py and FourPhonon, phonon Boltzmann transport with three-phonon scattering and randomly sampled four-phonon processes, after a fit of force constants to given forces (10 atoms, 1,089 three-phonon q-points): 4.8 min on 16 vCPUs (AMD EPYC).", "Together these used 3.2 vCPU-hours."]}}